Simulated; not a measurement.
{"material": "amorphous Si₆₅Y₂₄Al₁₁ oxide", "nominal_atomic_percent": {"Al": 3.89, "O": 64.6, "Si": 23.01, "Y": 8.5}, "how_its_cells_were_made": "The learned potential PET-MAD-S 1.6 cooled 6 melts of about 98 atoms (starting temperature 3800 to 4200 K) at 84 to 91 K/ps, with its pressure corrected to DFT's, to 45% of their starting temperature, and then to 300 K in a few ps. VASP, in r²SCAN+rVV10 without spin, then relaxed each glass's atoms and volume at 0 K. Springs kept the hot anions from pairing. So fast a quench leaves more disorder than a real glass has, and the composition may really crystallise or unmix.", "cell": "Number 2 of 6. One cell's values scatter about the glass's.", "atoms_in_the_cell": {"Al": 4, "O": 64, "Si": 23, "Y": 8}, "structure": {"method": "A learned potential's quench, last relaxed in r²SCAN+rVV10 by our DFT code.", "cubic_cell_side_angstrom": 11.141, "positions_angstrom": {"Al": [[5.87, 1.5, 5.92], [10.72, 0.1, 6.66], [2.47, 11.01, 10.98], [1.19, 1.77, 9.17]], "O": [[1.82, 5.06, 4.68], [1.43, 7.73, 5.97], [4.1, 10.83, 0.37], [0.69, 1.22, 7.49], [9.21, 7.74, 3.1], [4.9, 10.69, 3.34], [0.89, 5.35, 9.61], [7.46, 4.45, 7.18], [0.39, 4.59, 7.04], [5.32, 5.43, 0.58], [5.71, 1.25, 10.16], [5.38, 1.54, 1.74], [9.57, 1.58, 3.67], [0.89, 11.08, 2.68], [10.67, 3.65, 4.85], [7.66, 10.97, 3.9], [7.8, 5.32, 1.18], [6.42, 7.24, 2.3], [9.9, 7.51, 5.74], [10.95, 9.59, 7.01], [3.67, 8.69, 2.26], [3.47, 6.15, 2.95], [0.2, 7.49, 10.86], [9.48, 3.98, 2.6], [1.66, 1.24, 0.59], [3.34, 0.85, 6.72], [9.0, 9.74, 1.21], [8.01, 9.23, 10.0], [4.23, 6.03, 9.48], [2.71, 7.08, 0.48], [5.93, 4.6, 2.95], [8.18, 2.58, 8.88], [2.46, 0.53, 9.38], [9.22, 0.51, 6.04], [5.83, 2.42, 7.49], [2.03, 3.22, 8.67], [8.88, 3.06, 0.22], [6.54, 7.04, 10.03], [0.92, 0.46, 5.31], [10.72, 2.07, 9.73], [8.23, 5.87, 4.99], [2.57, 5.71, 7.63], [1.58, 9.51, 0.08], [4.26, 7.56, 7.23], [2.39, 7.91, 9.17], [4.63, 8.42, 4.71], [11.14, 9.37, 4.39], [5.68, 9.4, 8.76], [1.91, 2.82, 5.68], [7.5, 8.4, 4.88], [2.64, 10.0, 4.35], [6.7, 10.62, 0.76], [0.65, 2.61, 2.68], [10.34, 5.27, 0.52], [5.79, 11.04, 6.52], [6.26, 4.35, 9.47], [1.32, 7.66, 2.63], [9.58, 6.18, 9.26], [4.94, 2.03, 4.41], [4.66, 4.91, 5.32], [8.75, 0.57, 10.51], [7.39, 2.14, 5.19], [3.01, 1.57, 2.9], [7.48, 7.82, 7.76]], "Si": [[10.75, 6.04, 10.31], [9.09, 4.4, 1.09], [8.15, 10.37, 11.13], [6.34, 5.72, 1.83], [1.54, 1.37, 2.16], [5.46, 0.54, 0.41], [0.9, 4.11, 5.55], [1.92, 1.37, 6.37], [6.89, 8.38, 9.19], [0.07, 8.49, 5.86], [8.69, 7.36, 4.58], [6.89, 3.4, 8.3], [4.61, 1.13, 3.1], [3.42, 6.89, 8.41], [1.79, 8.01, 10.67], [3.97, 9.4, 3.65], [9.15, 2.09, 10.09], [10.37, 2.94, 3.43], [1.49, 4.66, 8.28], [2.79, 7.31, 2.09], [8.44, 0.96, 4.69], [5.64, 5.69, 10.17], [1.14, 10.47, 4.15]], "Y": [[4.68, 0.35, 8.48], [8.81, 6.13, 7.33], [10.77, 8.59, 1.87], [6.73, 4.34, 4.99], [3.23, 6.69, 5.39], [7.29, 9.19, 2.73], [5.98, 8.91, 6.43], [3.73, 4.12, 3.64]]}}, "density": {"method": "The volume that VASP's r²SCAN+rVV10 gave after the learned potential's quench.", "known_error": "It was 4% from the measured density (root mean square) in 45 oxide glasses and dense films.", "g_per_cm3": 2.99}, "thermal_conductivity": {"method": "Calculated by the harmonic theory of Allen and Feldman, in r²SCAN+rVV10 without spin, by our plane-wave PAW DFT code. That relaxed the cell's atoms again at its volume, to 0.003 eV/Å, and found its force constants by perturbation theory, at 500 eV and Γ. They were interpolated to 4×4×4 wavevectors, with the long-ranged forces of the Born charges. A mode's diffusivity sums its couplings to the others by the heat flux, and we gave that sum's delta function a Gaussian's standard deviation of 1.4 meV, which is four spacings of the lower half of the modes. The modes have Bose–Einstein statistics, and the structure is frozen at every temperature. Anharmonicity, the long free paths of sound waves, any electrons' heat and a film's interfaces are left out.", "known_error": "It usually reads low, and it failed its check on films. For about 55 bulk oxide glasses at room temperature, it gave a median 0.8 of the measured value, and 0.65 to 1.1 for eight in ten. About a quarter of those were measured as diffusivities, which we multiplied by our own heat capacities. For 19 oxide and nitride films the median was 0.8 too, but that range was 0.5 to 1.6, and it predicted the changes between one laboratory's films no better than assuming none. In–Zn and In–Ga–Zn oxides read 0.45 to 0.75, and no oxide of Hf or Zr could be checked. Other temperatures are nearly unchecked, and the cold values can be much lower still, as Si₃N₄'s was at 100 K.", "at_300_k_w_per_m_k": 0.812, "along_x_y_and_z_at_300_k_w_per_m_k": [0.801, 0.838, 0.797], "by_temperature_w_per_m_k": {"100 K": 0.421, "150 K": 0.576, "200 K": 0.682, "250 K": 0.757, "300 K": 0.812, "400 K": 0.887, "500 K": 0.934, "600 K": 0.965}}, "dielectric_response": {"method": "Perturbation theory in r²SCAN+rVV10 by our DFT code, on a shifted 2×2×2 mesh, with the ions' part from the harmonic modes at Γ. One soft mode can dominate that part in a cell.", "known_error": "These weren't themselves checked against measurements. In 356 oxide cells both constants were a median 2% above those of a method in VASP, whose static constant erred by about 25% against measured oxides. That one was 1.6 to 1.8 times too high for five of nine films with much La or Zr, and only 0.4 to 0.6 of the four highest measured constants, those of Nb₂O₅, SrTa₂O₆, LaLuO₃ and a bismuth borate.", "electronic_dielectric_constant": 2.58, "static_dielectric_constant": 7.24, "mean_born_charges_e": {"Al": 2.7, "O": -1.79, "Si": 3.26, "Y": 3.57}}, "run_times": ["r²SCAN+rVV10 relaxation, perturbation theory with a field and Allen–Feldman sums in our DFT code (99 atoms): 420 s on 16 vCPUs (AMD EPYC)."]}